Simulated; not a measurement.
{"layers_of": "B", "formula": "B", "series": "Only the coverage changes.", "face": "Cu(111)", "about": "Part of a network of reactions for the thermal atomic layer deposition of Cu on itself. The slab was cut from the crystal at rev-vdW-DF2's lattice (a = 3.608 Å), and is 6.2 Å thick, with its lowest 50% of atoms held. In rev-vdW-DF2's tests of this slab with Cl, CO and an adatom, a finer k-mesh than the energies' moved an energy of adsorption by up to 0.02 eV (1.4%), a wider cell (where the site was the same) by 0.03 eV (2.2%), and more held layers by 0.04 eV (3.0%), where the percentages are of those energies' mean size.", "method": "Plane-wave PAW DFT in our DFT code. rev-vdW-DF2 made the structures and vibrations, from starts that learned potentials proposed, and r²SCAN+rVV10, optB88-vdW and RPBE are single points on those structures. optB88-vdW is close kin to rev-vdW-DF2, so their agreement shows little. RPBE has no dispersion, so it binds large fragments too weakly, to the slab and to each other. A star marks what is adsorbed. Energies are electronic, with no zero-point energy unless they say so. PET-MAD ran with D3 dispersion. The slab is Cu64, with its lowest 32 atoms held, in a cell of 0.90 nm² by 22.5 Å, with a dipole correction. Its k-mesh is 2×2 shifted for structures and 4×4 shifted for energies, which are extrapolated from a Gaussian smearing of 0.2 eV. Each energy had a search for lower electronic states. rev-vdW-DF2's also tested for a magnet, and the other methods have spin only where it found one. Each layer is the lowest that was found with every copy whole and touching the slab, and with no atom of the slab over about 1.8 Å from its site. It has to repeat with the cell, so an order that doesn't fit is missed. Copies may not come within bonding distance, of about 1.25 single bonds, except by metal, Si or B atoms, or as bare P. Nothing here tests a layer against breaking up, or against a compound of the film.", "known_errors": ["Against 9 binding energies of H, O and small molecules on Ru, Rh and Ir, derived from measurements, the mean absolute error was 0.33 eV (29% of the mean size) in rev-vdW-DF2, 0.49 (43%) in r²SCAN+rVV10, 0.33 (29%) in optB88-vdW and 0.29 (25%) in RPBE. In rev-vdW-DF2, all of them were too strong. RPBE's error is mostly that of NH₃ and two alkanes, which it binds too weakly or not at all. In rev-vdW-DF2, 7 differences between them of over 0.2 eV (0.61 on average) were 25% off, and 100% had the right sign. So rev-vdW-DF2 missed our pass mark (0.2 eV and 25%, with differences under 50% off and 85% right in sign). Trends between faces are barely tested. No measured case had a halogen, a precursor or a large ligand, or was on Mo or a compound.", "Against the 7 densest layers seen in vacuum on Ru and Rh, the mean absolute error was 0.10 of a layer (17% of the mean size) in rev-vdW-DF2, 0.14 (23%) in r²SCAN+rVV10, 0.10 (17%) in optB88-vdW and 0.08 (14%) in RPBE. Ours end where one more molecule binds by under 30 kT, partly at assumed temperatures, and Cl's and Br's were 56% and 31% too dense in rev-vdW-DF2, though slow sticking may limit the measured ones. Against 2 measured falls of binding with coverage on Ru, the mean absolute error was 0.18 eV (41% of the mean size) in rev-vdW-DF2, 0.15 (34%) in r²SCAN+rVV10, 0.18 (40%) in optB88-vdW and 0.07 (16%) in RPBE. So rev-vdW-DF2 met our pass mark (20% in the layers, and 0.2 eV and 50% in the falls). No measured case was of a large ligand, or on Mo or a compound.", "For 42 random fragments and faces, a search twice as long from another seed differed by 0.010 eV a copy on average over 216 counts (4% of their mean change with coverage), and 0.24 at worst, where no atom of the slab had moved by over 0.8 Å. Where one had, it was 0.037 eV a copy on average over 69 counts (11% of their mean change with coverage), and 0.23 at worst.", "In 54 random cases with no spin in the narrower cells, VASP's r²SCAN+rVV10 gave the changes in a copy's mean energy with coverage within 0.011 eV of this program's on average (2.4% of their mean size), and 0.05 eV at worst."], "search": "At each count the learned potential PET-MAD began 64 to 96 relaxations, of ordered and random arrangements and of changes to the lowest. Another learned potential also ranked the lowest, with short anneals. DFT relaxed up to 4 of each count, and a lower one may exist.", "reaction": "BH3(g) → B* + 1.5 H2(g)", "how_to_read": "A further copy's energy is the mean for those added since the row before. Structures have z from the clean slab's highest atom. Only the last listed copy vibrates, with everything else still, and it needn't be a typical one.", "clean_face_in_rev-vdW-DF2": {"sides_Å": [[10.2, 0.0], [-5.1, 8.84]], "repeats_of_its_smallest_cell": 16, "work_function_eV": 5.02, "highest_atoms_Å": "Cu -0.03 1.49 -2.06; Cu -1.30 3.70 -2.06; Cu -2.58 5.91 -2.06; Cu -3.85 8.12 -2.06; Cu 2.52 1.49 -2.06; Cu 1.25 3.70 -2.06; Cu -0.03 5.91 -2.06; Cu -1.30 8.12 -2.06; Cu 5.08 1.49 -2.06; Cu 3.80 3.70 -2.06; Cu 2.52 5.91 -2.06; Cu 1.25 8.12 -2.06; Cu 7.63 1.49 -2.06; Cu 6.35 3.70 -2.06; Cu 5.07 5.91 -2.06; Cu 3.80 8.12 -2.06; Cu 1.24 0.75 0.00; Cu -0.03 2.96 0.00; Cu -1.31 5.17 0.00; Cu -2.58 7.38 0.00; Cu 3.80 0.75 0.00; Cu 2.52 2.96 0.00; Cu 1.24 5.17 0.00; Cu -0.03 7.38 0.00; Cu 6.35 0.75 0.00; Cu 5.07 2.96 0.00; Cu 3.80 5.17 0.00; Cu 2.52 7.38 0.00; Cu 8.90 0.75 0.00; Cu 7.62 2.96 0.00; Cu 6.35 5.17 0.00; Cu 5.07 7.38 0.00"}, "layers": [{"copies": 1, "per_nm²": 1.1, "each_further_copy_eV": {"rev-vdW-DF2": 0.87, "r²SCAN+rVV10": 0.76, "optB88-vdW": 1.01, "RPBE": 1.16, "range": "0.40 eV, 42% of their mean size (0.25 eV without RPBE)", "signs": "agree"}, "in_rev-vdW-DF2": {"copies_by_their_bonds": {"B to 4 Cu": 1}, "bonds_to_the_slab_Å": {"B–Cu": "1.88 to 2.18"}, "mean_bader_charge_e": -0.08, "work_function_eV": 5.1, "largest_move_of_a_slab_atom_Å": 0.3, "the_last_copy's_wavenumbers_cm-1": "239 452 607", "structure_Å": "B -1.31 2.98 0.99"}}, {"copies": 4, "per_nm²": 4.4, "each_further_copy_eV": {"rev-vdW-DF2": -0.6, "r²SCAN+rVV10": -0.63, "optB88-vdW": -0.47, "RPBE": -0.44, "range": "0.19 eV, 36% of their mean size (0.16 eV without RPBE)", "signs": "agree"}, "mean_of_all_copies_eV": {"rev-vdW-DF2": -0.23, "r²SCAN+rVV10": -0.28, "optB88-vdW": -0.1, "RPBE": -0.04}, "in_rev-vdW-DF2": {"copies_by_their_bonds": {"B to 4 Cu": 2, "B to 3 Cu": 2}, "bonds_to_the_slab_Å": {"B–Cu": "1.94 to 2.35"}, "to_the_nearest_other_copy_Å": "1.65", "contacts_of_bonding_length_between_copies": {"B–B": 5}, "mean_bader_charge_e": -0.16, "work_function_eV": 5.16, "largest_move_of_a_slab_atom_Å": 0.41, "the_last_copy_is_bonded": "B to 3 Cu", "the_last_copy's_wavenumbers_cm-1": "408 673 732", "structure_Å": "B 1.96 8.41 1.32; B 5.60 1.93 1.33; B 5.60 0.31 1.61; B 7.07 1.20 1.59"}}, {"copies": 6, "per_nm²": 6.7, "each_further_copy_eV": {"rev-vdW-DF2": -1.12, "r²SCAN+rVV10": -1.15, "optB88-vdW": -1.03, "RPBE": -0.85, "range": "0.30 eV, 29% of their mean size (0.12 eV without RPBE)", "signs": "agree"}, "mean_of_all_copies_eV": {"rev-vdW-DF2": -0.53, "r²SCAN+rVV10": -0.57, "optB88-vdW": -0.41, "RPBE": -0.31}, "in_rev-vdW-DF2": {"copies_by_their_bonds": {"B to 3 Cu": 4, "B to 2 Cu": 2}, "bonds_to_the_slab_Å": {"B–Cu": "2.09 to 2.45"}, "to_the_nearest_other_copy_Å": "1.70 to 1.71", "contacts_of_bonding_length_between_copies": {"B–B": 6}, "mean_bader_charge_e": -0.07, "work_function_eV": 5.49, "largest_move_of_a_slab_atom_Å": 0.11, "the_last_copy_is_bonded": "B to 2 Cu", "the_last_copy's_wavenumbers_cm-1": "347 426 727", "structure_Å": "B -3.74 11.40 1.69; B -1.19 6.98 1.69; B -2.73 10.04 1.69; B -0.18 5.62 1.69; B -1.96 8.51 1.71; B 0.59 4.09 1.71"}}, {"copies": 8, "per_nm²": 8.9, "each_further_copy_eV": {"rev-vdW-DF2": -0.75, "r²SCAN+rVV10": -0.78, "optB88-vdW": -0.6, "RPBE": -0.54, "range": "0.24 eV, 36% of their mean size (0.18 eV without RPBE)", "signs": "agree"}, "mean_of_all_copies_eV": {"rev-vdW-DF2": -0.58, "r²SCAN+rVV10": -0.63, "optB88-vdW": -0.46, "RPBE": -0.37}, "in_rev-vdW-DF2": {"copies_by_their_bonds": {"B to 2 Cu": 4, "B to 3 Cu": 4}, "bonds_to_the_slab_Å": {"B–Cu": "2.10 to 2.35"}, "to_the_nearest_other_copy_Å": "1.66 to 1.73", "contacts_of_bonding_length_between_copies": {"B–B": 11}, "mean_bader_charge_e": -0.09, "work_function_eV": 5.4, "largest_move_of_a_slab_atom_Å": 0.38, "the_last_copy_is_bonded": "B to 3 Cu", "the_last_copy's_wavenumbers_cm-1": "392 611 735", "structure_Å": "B 1.05 3.19 1.84; B 2.08 4.69 1.72; B 10.05 0.09 1.70; B 2.86 6.33 1.84; B 0.37 4.72 1.50; B 10.70 1.61 1.77; B 3.96 7.60 1.77; B 1.20 6.15 1.49"}}, {"copies": 10, "per_nm²": 11.1, "each_further_copy_eV": {"rev-vdW-DF2": -0.99, "r²SCAN+rVV10": -1.02, "optB88-vdW": -0.83, "RPBE": -0.77, "range": "0.25 eV, 28% of their mean size (0.19 eV without RPBE)", "signs": "agree"}, "mean_of_all_copies_eV": {"rev-vdW-DF2": -0.66, "r²SCAN+rVV10": -0.7, "optB88-vdW": -0.53, "RPBE": -0.45}, "in_rev-vdW-DF2": {"copies_by_their_bonds": {"B to 2 Cu": 6, "B to 3 Cu": 3, "B to 1 Cu": 1}, "bonds_to_the_slab_Å": {"B–Cu": "2.12 to 2.47"}, "to_the_nearest_other_copy_Å": "1.65 to 1.70", "contacts_of_bonding_length_between_copies": {"B–B": 17}, "mean_bader_charge_e": -0.08, "work_function_eV": 5.21, "largest_move_of_a_slab_atom_Å": 0.27, "the_last_copy_is_bonded": "B to 2 Cu", "the_last_copy's_wavenumbers_cm-1": "347 486 805", "structure_Å": "B -0.92 6.06 1.82; B -2.59 6.21 1.81; B 2.52 6.17 1.97; B 3.35 4.59 1.78; B 1.68 4.59 1.76; B 0.05 4.64 1.52; B 4.98 4.64 1.53; B 0.83 6.17 1.85; B 4.21 6.17 1.85; B 5.95 6.06 1.82"}}, {"copies": 12, "per_nm²": 13.3, "each_further_copy_eV": {"rev-vdW-DF2": -1.24, "r²SCAN+rVV10": -1.25, "optB88-vdW": -1.04, "RPBE": -1.07, "range": "0.21 eV, 18% of their mean size (0.21 eV without RPBE)", "signs": "agree"}, "mean_of_all_copies_eV": {"rev-vdW-DF2": -0.76, "r²SCAN+rVV10": -0.79, "optB88-vdW": -0.62, "RPBE": -0.55}, "in_rev-vdW-DF2": {"copies_by_their_bonds": {"B to 2 Cu": 8, "B to 3 Cu": 4}, "bonds_to_the_slab_Å": {"B–Cu": "2.15 to 2.49"}, "to_the_nearest_other_copy_Å": "1.68 to 1.71", "contacts_of_bonding_length_between_copies": {"B–B": 24}, "mean_bader_charge_e": -0.07, "work_function_eV": 5.1, "largest_move_of_a_slab_atom_Å": 0.21, "the_last_copy_is_bonded": "B to 2 Cu", "the_last_copy's_wavenumbers_cm-1": "313 547 821", "structure_Å": "B 4.87 5.52 1.84; B 5.77 6.98 1.80; B 4.03 4.07 1.84; B -3.62 8.49 1.84; B 0.52 1.17 1.75; B 2.27 4.08 1.83; B 1.43 2.62 1.83; B 3.22 2.56 1.80; B 2.32 1.11 1.84; B 9.93 -0.34 1.83; B 3.07 5.59 1.75; B 3.98 7.04 1.83"}}, {"copies": 14, "per_nm²": 15.5, "each_further_copy_eV": {"rev-vdW-DF2": -0.59, "r²SCAN+rVV10": -0.65, "optB88-vdW": -0.55, "RPBE": -0.23, "range": "0.42 eV, 83% of their mean size (0.10 eV without RPBE)", "signs": "agree"}, "mean_of_all_copies_eV": {"rev-vdW-DF2": -0.73, "r²SCAN+rVV10": -0.77, "optB88-vdW": -0.61, "RPBE": -0.5}, "in_rev-vdW-DF2": {"copies_by_their_bonds": {"B to 2 Cu": 6, "B to 1 Cu": 6, "B to 3 Cu": 2}, "bonds_to_the_slab_Å": {"B–Cu": "2.04 to 2.48"}, "to_the_nearest_other_copy_Å": "1.58 to 1.64", "contacts_of_bonding_length_between_copies": {"B–B": 28}, "mean_bader_charge_e": -0.07, "work_function_eV": 4.99, "largest_move_of_a_slab_atom_Å": 0.19, "the_last_copy_is_bonded": "B to 1 Cu", "the_last_copy's_wavenumbers_cm-1": "220 547 1033", "structure_Å": "B 0.12 6.06 1.78; B -1.14 7.07 1.67; B 4.45 5.88 2.02; B 9.99 4.31 1.78; B 5.67 4.47 2.01; B 2.56 3.71 1.98; B 8.75 5.36 2.11; B 4.12 4.08 1.90; B 1.05 3.29 1.67; B 7.15 4.98 2.18; B 1.37 5.00 2.11; B 5.99 6.29 1.89; B 7.56 6.65 1.98; B 2.96 5.38 2.18"}}, {"copies": 16, "per_nm²": 17.7, "each_further_copy_eV": {"rev-vdW-DF2": -0.67, "r²SCAN+rVV10": -0.68, "optB88-vdW": -0.49, "RPBE": -0.44, "range": "0.24 eV, 42% of their mean size (0.19 eV without RPBE)", "signs": "agree"}, "mean_of_all_copies_eV": {"rev-vdW-DF2": -0.73, "r²SCAN+rVV10": -0.76, "optB88-vdW": -0.59, "RPBE": -0.5}, "in_rev-vdW-DF2": {"copies_by_their_bonds": {"B to 2 Cu": 8, "B to 1 Cu": 6, "B to 3 Cu": 2}, "bonds_to_the_slab_Å": {"B–Cu": "2.09 to 2.45"}, "to_the_nearest_other_copy_Å": "1.59 to 1.71", "contacts_of_bonding_length_between_copies": {"B–B": 30}, "mean_bader_charge_e": -0.07, "work_function_eV": 5.13, "largest_move_of_a_slab_atom_Å": 0.2, "the_last_copy_is_bonded": "B to 2 Cu", "the_last_copy's_wavenumbers_cm-1": "314 375 873", "structure_Å": "B 1.45 6.23 2.04; B -1.06 4.69 2.08; B 7.60 4.78 1.72; B 0.56 4.84 2.11; B 2.24 7.62 2.18; B 8.14 3.23 2.04; B 0.48 1.80 1.87; B 4.86 9.16 1.83; B 2.25 4.67 1.77; B 3.17 6.24 1.80; B 6.52 3.50 1.61; B 3.90 7.78 1.91; B 1.30 3.27 1.86; B 8.89 1.75 1.90; B 7.10 1.91 1.77; B 2.62 9.19 1.82"}}, {"copies": 20, "per_nm²": 22.2, "each_further_copy_eV": {"rev-vdW-DF2": -0.92, "r²SCAN+rVV10": -0.93, "optB88-vdW": -0.77, "RPBE": -0.64, "range": "0.29 eV, 36% of their mean size (0.16 eV without RPBE)", "signs": "agree"}, "mean_of_all_copies_eV": {"rev-vdW-DF2": -0.76, "r²SCAN+rVV10": -0.8, "optB88-vdW": -0.63, "RPBE": -0.53}, "in_rev-vdW-DF2": {"copies_by_their_bonds": {"B to 2 Cu": 9, "B to 1 Cu": 6, "B to 3 Cu": 5}, "bonds_to_the_slab_Å": {"B–Cu": "2.11 to 2.49"}, "to_the_nearest_other_copy_Å": "1.61 to 1.73", "contacts_of_bonding_length_between_copies": {"B–B": 38}, "mean_bader_charge_e": -0.07, "work_function_eV": 5.11, "largest_move_of_a_slab_atom_Å": 0.21, "the_last_copy_is_bonded": "B to 1 Cu", "the_last_copy's_wavenumbers_cm-1": "372 665 829", "structure_Å": "B 9.02 1.78 1.79; B -0.34 3.26 2.15; B -0.30 6.29 1.75; B 2.26 7.68 2.21; B 3.10 6.25 1.88; B -5.33 9.11 1.71; B 1.39 3.25 2.01; B 2.28 4.68 1.75; B 0.48 4.76 1.83; B 1.40 6.20 1.95; B 3.96 7.73 1.88; B 0.55 1.77 1.93; B 6.58 3.45 1.70; B -2.78 4.80 1.98; B -1.36 7.70 1.76; B 6.53 0.31 2.12; B -2.04 6.23 1.85; B 5.00 -0.15 1.76; B 7.22 1.84 1.91; B -2.05 3.23 2.24"}}, {"copies": 21, "per_nm²": 23.3, "each_further_copy_eV": {"rev-vdW-DF2": -1.09, "r²SCAN+rVV10": -1.15, "optB88-vdW": -0.85, "RPBE": -0.87, "range": "0.30 eV, 30% of their mean size (0.30 eV without RPBE)", "signs": "agree"}, "mean_of_all_copies_eV": {"rev-vdW-DF2": -0.78, "r²SCAN+rVV10": -0.81, "optB88-vdW": -0.64, "RPBE": -0.54}, "in_rev-vdW-DF2": {"copies_by_their_bonds": {"B to 2 Cu": 10, "B to 1 Cu": 9, "B to 3 Cu": 2}, "bonds_to_the_slab_Å": {"B–Cu": "2.12 to 2.48"}, "to_the_nearest_other_copy_Å": "1.67 to 1.72", "contacts_of_bonding_length_between_copies": {"B–B": 42}, "mean_bader_charge_e": -0.06, "work_function_eV": 5.06, "largest_move_of_a_slab_atom_Å": 0.19, "the_last_copy_is_bonded": "B to 1 Cu", "the_last_copy's_wavenumbers_cm-1": "362 656 871", "structure_Å": "B 8.85 -0.24 1.86; B 0.33 -0.20 1.74; B 1.16 4.24 1.84; B 3.72 5.69 2.20; B 4.61 4.28 1.77; B 11.45 -1.69 1.80; B 2.85 1.25 1.99; B 3.72 2.67 1.85; B 2.05 2.76 2.24; B 2.89 4.23 2.03; B 5.41 5.76 1.93; B 2.07 -0.24 1.81; B 7.93 1.31 1.71; B 8.82 2.76 1.96; B 0.22 5.75 1.71; B 7.95 -1.72 2.14; B -0.57 4.25 1.96; B 1.15 7.15 1.84; B 7.14 -0.25 1.92; B 9.73 1.28 1.80; B 0.34 2.77 2.12"}}], "denser_layers": "The search stopped at our limit of 24 copies a nm². The last rows may lie past any real saturation.", "unevenness": "In rev-vdW-DF2 these counts lie above patches of a thinner and a denser layer: 4 (2.20 eV a cell), 6 (1.53 eV a cell), 8 (1.59 eV a cell), 10 (1.17 eV a cell), 12 (0.26 eV a cell), 14 (0.65 eV a cell), 16 (0.87 eV a cell), 20 (0.31 eV a cell). Either the copies gather into islands, or the cell or the search missed a lower arrangement.", "whether_the_methods_agree_on_further_copies": {"margin_eV": 0.05, "on_each_member's_sign": {"agree": 10, "disagree": 0}, "on_each_pair's_order": {"agree": 39, "disagree": 2, "too_close_to_tell": 4}}, "run_times": ["a search for a fragment's layers with the learned potential PET-MAD (85 atoms): 2,445 s on 16 vCPUs (Intel Xeon).", "anneals by molecular dynamics, and relaxations with a learned potential, and not DFT, 10 runs (65 to 85 atoms): 84 to 125 s each on one shared H100.", "relaxations with a learned potential, and not DFT, 10 runs (65 to 85 atoms): 1 to 2 s each on one shared H100.", "rev-vdW-DF2 relaxation of a slab in our DFT code, 40 runs (64 to 85 atoms): 33 to 393 s each on 16 vCPUs (AMD EPYC, Intel Xeon).", "rev-vdW-DF2 single point on a slab in our DFT code, with a search for lower electronic states, 12 runs (64 to 85 atoms): 61 to 860 s each on 16 vCPUs (AMD EPYC, Intel Xeon).", "r²SCAN+rVV10 single point on a slab in our DFT code, with a search for lower electronic states, 11 runs (64 to 85 atoms): 156 to 469 s each on 16 vCPUs (AMD EPYC, Intel Xeon).", "optB88-vdW single point on a slab in our DFT code, with a search for lower electronic states, 11 runs (64 to 85 atoms): 51 to 203 s each on 16 vCPUs (AMD EPYC, Intel Xeon).", "RPBE single point on a slab in our DFT code, with a search for lower electronic states, 11 runs (64 to 85 atoms): 42 to 262 s each on 16 vCPUs (AMD EPYC, Intel Xeon).", "rev-vdW-DF2 force constants of an adsorbate by finite differences in our DFT code, 10 runs (65 to 85 atoms): 80 to 435 s each on 16 vCPUs (AMD EPYC, Intel Xeon)."]}